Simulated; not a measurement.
{"formula": "La2IrTe", "space_group": "R-3m", "property": "Bader charges", "method": {"name": "r²SCAN+rVV10, with Bader's analysis of the density", "program": "our DFT code", "known_error": "In our tests on over 100 crystals, our DFT code's and VASP's mean charges of an element differed by 0.01 e in the median, and by about 0.3 e at most, in perchlorates, where our DFT code's match a calculation with all the electrons."}, "notes": ["A Bader charge is not an oxidation state: in a salt it's usually smaller, and in an alloy it also counts how the atoms share the space.", "Our own script averages the atoms' charges, and gives any maximum of the density on a bond between two like atoms of a non-metal or metalloid to those atoms.", "Electrons between the atoms, as in an electride, count as an atom's unless the density has a maximum there.", "The values leave out spin–orbit coupling."], "structure": {"cell": {"a": 4.276, "c": 22.646}, "sites": [["La", "6c", 0, 0, 0.2637], ["Ir", "3a", 0, 0, 0], ["Te", "3b", 0, 0, 0.5]], "relaxed_in": "r²SCAN+rVV10", "starting_structure": "a calculated one from the Alexandria database"}, "values": {"mean_charges_e": {"La": 1.52, "Ir": -1.79, "Te": -1.24}, "mean_basin_volumes_Å3": {"La": 22.7, "Ir": 33.0, "Te": 41.1}}, "ground_state": {"method": "r²SCAN+rVV10", "program": "our DFT code", "energy_above_hull_meV_per_atom": 21, "magnetic_order": "none"}, "run_times": {"this_property": ["Our DFT code, r²SCAN+rVV10 single point with Bader charges (4 atoms, 2,048 k-points): 24 s on 4 vCPUs (AMD EPYC)."]}}